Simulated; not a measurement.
{"series": "Al(N(CH3)2)2* + NiCl2* → Al(N(CH3)2)2Cl* + NiCl*, on the clean faces of conductors", "what_changes": "the face", "about": "These values are gathered from the members' own records, and the series may have further members that aren't given here. A pair of members is compared in the methods that have both. The methods disagree on it if two put it in opposite orders, each by more than any stated margin, and it's otherwise too close to tell if one is within that margin. Signs are counted likewise. A percentage is null where the mean size is within the margin. Agreement between methods doesn't show that they're right.", "quantities": [{"quantity": "the reaction's energy, in eV", "methods_and_checks": ["Plane-wave PAW DFT. rev-vdW-DF2 made the structures and vibrations, from starts that learned potentials proposed, and r²SCAN+rVV10, optB88-vdW and RPBE are single points on those structures. optB88-vdW is close kin to rev-vdW-DF2, so their agreement shows little, and RPBE has no dispersion, so it binds large fragments too weakly. A star marks what is adsorbed. Each fragment is alone in its cell on a clean face, where a film that grows is crowded and rough. Energies are electronic, with no zero-point energy unless they say so. Against 9 binding energies of H, O and small molecules on Ru, Rh and Ir, derived from measurements, the mean absolute error was 0.33 eV (29% of the mean size) in rev-vdW-DF2, 0.49 (43%) in r²SCAN+rVV10, 0.33 (29%) in optB88-vdW and 0.29 (25%) in RPBE. In rev-vdW-DF2, all of them were too strong. RPBE's error is mostly that of NH₃ and two alkanes, which it binds too weakly or not at all. In rev-vdW-DF2, 7 differences between them of over 0.2 eV (0.61 on average) were 25% off, and 100% had the right sign. So rev-vdW-DF2 missed our pass mark (0.2 eV and 25%, with differences under 50% off and 85% right in sign). Trends between faces are barely tested. No measured case had a halogen, a precursor or a large ligand, or was on Mo or a compound. In all 26 whole reactions that were checked against tabulated enthalpies (of metal halides, carbonyls and RuO₄), all four methods put the way from the gaseous precursor to the film too far uphill, by a mean 1.6 to 1.9 eV a molecule (47% to 57% of the mean size). Their spread doesn't show this error, and how it's shared among the steps is unknown."], "members": [{"member": "NiAl(100)", "rev-vdW-DF2": -0.32, "r²SCAN+rVV10": -0.23, "optB88-vdW": -0.43, "RPBE": -0.32}, {"member": "NiAl(110)", "rev-vdW-DF2": -0.6, "r²SCAN+rVV10": -0.54, "optB88-vdW": -0.71, "RPBE": -0.52}, {"member": "Ni₂Al₃(10-11)", "rev-vdW-DF2": -0.59, "r²SCAN+rVV10": -0.49, "RPBE": -0.59}]}, {"quantity": "the barrier, as the rise from the reactants to the highest of them, the top and the products, in eV", "methods_and_checks": ["Plane-wave PAW DFT. rev-vdW-DF2 made the structures and vibrations, from starts that learned potentials proposed, and r²SCAN+rVV10, optB88-vdW and RPBE are single points on those structures. optB88-vdW is close kin to rev-vdW-DF2, so their agreement shows little, and RPBE has no dispersion, so it binds large fragments too weakly. A star marks what is adsorbed. Each fragment is alone in its cell on a clean face, where a film that grows is crowded and rough. Energies are electronic, with no zero-point energy unless they say so. Against 15 barriers of small molecules on Ru, Rh, Ir and NiAl, derived from measurements (three are those of functionals that match molecular beams, one of them RPBE), the mean absolute error was 0.41 eV (46% of the mean size) in rev-vdW-DF2, 0.50 (55%) in r²SCAN+rVV10, 0.35 (39%) in optB88-vdW and 0.16 (18%) in RPBE. On average rev-vdW-DF2 put the 7 from the gas 0.56 eV (77%) too low, the 5 splittings on the surface 0.29 eV (31%) too low and the 3 recombinations 0.28 eV (22%) too high. In rev-vdW-DF2, 29 differences between them of over 0.2 eV (0.87 on average) were 58% off, and 86% had the right sign. So rev-vdW-DF2 missed our pass mark (0.2 eV and 25%, with differences under 50% off and 85% right in sign). RPBE met it. Trends between faces are barely tested. No measured case had a halogen, a precursor or a large ligand, or was on Mo or a silicide. In all 26 whole reactions that were checked against tabulated enthalpies (of metal halides, carbonyls and RuO₄), all four methods put the way from the gaseous precursor to the film too far uphill, by a mean 1.6 to 1.9 eV a molecule (47% to 57% of the mean size). Their spread doesn't show this error, and how it's shared among the steps is unknown."], "members": [{"member": "NiAl(100)", "r²SCAN+rVV10": 0.7, "optB88-vdW": 0.64, "RPBE": 0.6}, {"member": "NiAl(110)", "note": "The minimum just before the top, with the reactants side by side, lies 0.36 eV below them apart, so the barrier from there is that much higher.", "rev-vdW-DF2": 0.0, "r²SCAN+rVV10": 0.0, "optB88-vdW": 0.0, "RPBE": 0.0}, {"member": "Ni₂Al₃(10-11)", "rev-vdW-DF2": 0.57, "r²SCAN+rVV10": 0.76, "optB88-vdW": 0.53, "RPBE": 0.73}]}]}